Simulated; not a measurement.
{"material": "amorphous Sc₀.₇Al₀.₃O₁.₅ on Si", "family": "amorphous insulators on silicon, germanium and other cubic channels", "design": {"channel": "Si", "host": "Sc", "guest": "Al", "share": 0.3, "nitrogen": 0}, "what": "one periodic stack of amorphous Sc₀.₇Al₀.₃O₁.₅ and Si(001), with two interfaces", "formula": "Al15Sc35O91Si88", "method": "A stack is periodic, with two abrupt interfaces on Si(001), and has no native oxide, interlayer, hydrogen or fixed charge. The insulator has just enough extra anions to take the electrons of the faces' cut bonds. The insulator was melted and quenched between the faces by the learned potential PET-MAD, with every mass set to 25 u, under restraints that keep the channel whole, its back bonds free of anions, the anions apart and the film unpolarised. Then r²SCAN relaxed it for up to about eight steps at one k-point, with the channel's inner planes held, and lined up the two sides by the potentials at their atoms. The insulator's edges are medians over 6 cells of the glass alone, which PET-MAD quenched and r²SCAN relaxed. They are from PBE0 with 1/ε∞ of exact exchange, in one snapshot of PET-MAD's zero-point and 300 K vibrations. The channel's edges are HSE06's at r²SCAN's lattice, with the valence edge raised as spin–orbit coupling raises r²SCAN's. The code is our DFT code, but for the channel's lattice and spin–orbit shift and the glass's ε∞, which are VASP's.", "check_against_measurements": {"summary": "This method failed its check, against internal photoemission from one group on 12 channels and photoemission from seven groups on silicon. Between channels, a change in the insulator's conduction edge over the channel's valence edge was 0.68 eV off (root mean square), where 0.5 was allowed and predicting no change gives 0.70. A change of insulator was 0.69 eV off for electrons, against 0.64, and 0.87 for holes, against 0.92. Without silica, both were about twice as far off as predicting no change. Against internal photoemission, the conduction edges of insulators other than silica lay 0.5 eV too low on silicon, on average, and 0.5 eV too high on germanium. Barriers for holes were 0.7 eV too high on average, and Al₂O₃'s and HfO₂'s on silicon 0.9 to 2.3 eV too high. Nine of the alloy channels weren't compared, SiGe among them. The channel's gap, which the barrier for electrons subtracts, is unchecked, as are the density, the permittivity and the bonds.", "properties": {}}, "caveats": ["The potential feels no long-range field, and it sets where the ions near the interface end up, and so the interface's dipole. Melting eight pairs again in r²SCAN moved their mean barriers by up to 0.7 eV, and the standard errors leave that out.", "A stack has a gap if r²SCAN gives it over 0.3 eV at its one k-point. The others are averaged in, and the mean is unsound if they are the majority.", "By our own rule, a cell is partly crystallised if its cations' strongest Bragg peak is over half a perfect crystal's. Glassy ones have 0.15 to 0.4 of it, and some lie between.", "The hybrid's gaps of these glasses can miss those of real films by about 2 eV either way. Silica's is 9.9 eV against a measured 8.9 (Afanas'ev and Stesmans, 2000)."], "against_photoemission": "This very pair wasn't compared. In the check's Sc₂O₃ on Si, the insulator's conduction edge over the channel's valence edge is 0.33 eV below one group's measured value, and the barrier for holes is 0.51 eV above what follows from that group's gap of the insulator. This design may miss by another amount.", "this_stack": {"electron_barrier_ev": 1.292, "hole_barrier_ev": 3.889, "r2scan_gap_at_one_k_point_ev": 1.263}, "mean_of_all_stacks": {"electron_barrier_ev": 1.591, "hole_barrier_ev": 3.589, "percent_with_a_gap": 90.0}, "partly_crystallised": false, "strongest_bragg_peak_of_the_cations": 0.306, "mean_atom_of_the_channel_faces": {"bonds_to_insulator_anions": 2.0, "bonds_to_insulator_cations": 0.0, "bonds_along_the_face": 0.0, "share_with_under_four_bonds": 0.0}, "largest_force_left_ev_angstrom": 0.57, "quench_ps": 13.8, "structure_from_learned_potential": {"lattice_angstrom": [[10.88, 0.0, 0.0], [0.0, 10.88, 0.0], [0.0, 0.0, 30.92]], "sites_fractional": [["Si", 0.0243, 0.0083, 0.4377], ["Si", 0.2224, 0.2251, 0.447], ["Si", 0.0238, 0.5046, 0.4417], ["Si", 0.2294, 0.7187, 0.4442], ["Si", 0.5228, 0.0071, 0.4381], ["Si", 0.7216, 0.2241, 0.4388], ["Si", 0.5183, 0.5198, 0.4351], ["Si", 0.7437, 0.7143, 0.4425], ["Si", 0.1304, 0.3675, 0.3974], ["Si", 0.3747, 0.1239, 0.4005], ["Si", 0.1337, 0.8676, 0.3966], ["Si", 0.3734, 0.6278, 0.3954], ["Si", 0.6203, 0.3684, 0.3946], ["Si", 0.8764, 0.1214, 0.3974], ["Si", 0.6392, 0.8688, 0.3974], ["Si", 0.8829, 0.6146, 0.3971], ["Si", 0.9984, 0.2501, 0.3529], ["Si", 0.2535, 0.9989, 0.3533], ["Si", 0.0009, 0.7487, 0.353], ["Si", 0.251, 0.4978, 0.3525], ["Si", 0.4935, 0.2461, 0.3523], ["Si", 0.7533, 0.9989, 0.352], ["Si", 0.5017, 0.7536, 0.3527], ["Si", 0.7511, 0.4958, 0.3526], ["Si", 0.125, 0.125, 0.3079], ["Si", 0.375, 0.375, 0.3079], ["Si", 0.125, 0.625, 0.3079], ["Si", 0.375, 0.875, 0.3079], ["Si", 0.625, 0.125, 0.3079], ["Si", 0.875, 0.375, 0.3079], ["Si", 0.625, 0.625, 0.3079], ["Si", 0.875, 0.875, 0.3079], ["Si", 0.0, 0.0, 0.2639], ["Si", 0.25, 0.25, 0.2639], ["Si", 0.0, 0.5, 0.2639], ["Si", 0.25, 0.75, 0.2639], ["Si", 0.5, 0.0, 0.2639], ["Si", 0.75, 0.25, 0.2639], ["Si", 0.5, 0.5, 0.2639], ["Si", 0.75, 0.75, 0.2639], ["Si", 0.125, 0.375, 0.2199], ["Si", 0.375, 0.125, 0.2199], ["Si", 0.125, 0.875, 0.2199], ["Si", 0.375, 0.625, 0.2199], ["Si", 0.625, 0.375, 0.2199], ["Si", 0.875, 0.125, 0.2199], ["Si", 0.625, 0.875, 0.2199], ["Si", 0.875, 0.625, 0.2199], ["Si", 0.0, 0.25, 0.1759], ["Si", 0.25, 0.0, 0.1759], ["Si", 0.0, 0.75, 0.1759], ["Si", 0.25, 0.5, 0.1759], ["Si", 0.5, 0.25, 0.1759], ["Si", 0.75, 0.0, 0.1759], ["Si", 0.5, 0.75, 0.1759], ["Si", 0.75, 0.5, 0.1759], ["Si", 0.125, 0.125, 0.1319], ["Si", 0.375, 0.375, 0.1319], ["Si", 0.125, 0.625, 0.1319], ["Si", 0.375, 0.875, 0.1319], ["Si", 0.625, 0.125, 0.1319], ["Si", 0.875, 0.375, 0.1319], ["Si", 0.625, 0.625, 0.1319], ["Si", 0.875, 0.875, 0.1319], ["Si", 0.9979, 0.0031, 0.0854], ["Si", 0.2479, 0.2553, 0.0857], ["Si", 0.0003, 0.5031, 0.0867], ["Si", 0.2407, 0.7607, 0.0871], ["Si", 0.4995, 0.0024, 0.0866], ["Si", 0.7444, 0.256, 0.0889], ["Si", 0.4951, 0.5044, 0.086], ["Si", 0.751, 0.7521, 0.0858], ["Si", 0.1289, 0.3869, 0.0403], ["Si", 0.3714, 0.1282, 0.0414], ["Si", 0.1178, 0.8818, 0.0367], ["Si", 0.3688, 0.64, 0.0445], ["Si", 0.6239, 0.3788, 0.0419], ["Si", 0.873, 0.1388, 0.0453], ["Si", 0.6347, 0.8862, 0.0414], ["Si", 0.8804, 0.6313, 0.0409], ["Si", 0.9809, 0.2762, 0.9997], ["Si", 0.2656, 0.9896, 0.9918], ["Si", 0.0124, 0.7388, 0.9898], ["Si", 0.2309, 0.5408, 0.9964], ["Si", 0.5212, 0.2291, 0.9983], ["Si", 0.743, 0.0361, 0.9968], ["Si", 0.478, 0.7861, 0.0028], ["Si", 0.7748, 0.4824, 0.0], ["Sc", 0.342, 0.0067, 0.6934], ["Sc", 0.1469, 0.2561, 0.645], ["O", 0.9337, 0.4266, 0.7272], ["O", 0.2389, 0.3282, 0.5875], ["Sc", 0.5922, 0.6066, 0.9235], ["Sc", 0.9, 0.154, 0.5997], ["O", 0.891, 0.8138, 0.8558], ["O", 0.5165, 0.6711, 0.7089], ["O", 0.9848, 0.6534, 0.6308], ["Sc", 0.6586, 0.0472, 0.6697], ["O", 0.6999, 0.6578, 0.7914], ["O", 0.459, 0.4828, 0.4805], ["O", 0.8594, 0.075, 0.5435], ["O", 0.5608, 0.8626, 0.7899], ["O", 0.6212, 0.1221, 0.9811], ["O", 0.8138, 0.0207, 0.6393], ["Sc", 0.1111, 0.4892, 0.7131], ["Sc", 0.6849, 0.1282, 0.53], ["Sc", 0.6104, 0.3542, 0.5961], ["O", 0.8133, 0.6724, 0.7126], ["O", 0.983, 0.3369, 0.5716], ["O", 0.3949, 0.5893, 0.5699], ["O", 0.751, 0.2617, 0.5737], ["Sc", 0.3749, 0.3981, 0.908], ["Al", 0.7344, 0.1515, 0.7789], ["O", 0.2991, 0.0635, 0.5801], ["Al", 0.1757, 0.9851, 0.6036], ["Sc", 0.1735, 0.291, 0.8475], ["O", 0.5192, 0.4804, 0.8816], ["O", 0.6637, 0.4868, 0.549], ["O", 0.2519, 0.0252, 0.9394], ["O", 0.2761, 0.7551, 0.492], ["O", 0.1226, 0.444, 0.6492], ["Sc", 0.1476, 0.9945, 0.7714], ["Sc", 0.7239, 0.664, 0.5572], ["O", 0.5167, 0.7304, 0.9573], ["O", 0.992, 0.0228, 0.8928], ["O", 0.7945, 0.2019, 0.8827], ["O", 0.2189, 0.9334, 0.6557], ["O", 0.0209, 0.2161, 0.9543], ["O", 0.3164, 0.2184, 0.8804], ["Sc", 0.8967, 0.9847, 0.7105], ["Sc", 0.8468, 0.9047, 0.5217], ["Sc", 0.827, 0.7889, 0.6427], ["Sc", 0.4171, 0.1046, 0.917], ["O", 0.4398, 0.3281, 0.7253], ["O", 0.112, 0.6793, 0.7144], ["O", 0.7194, 0.9323, 0.8913], ["O", 0.4638, 0.9304, 0.4773], ["Al", 0.5329, 0.8499, 0.5201], ["O", 0.794, 0.7344, 0.492], ["O", 0.997, 0.2979, 0.869], ["Al", 0.5043, 0.5256, 0.5326], ["Sc", 0.3384, 0.5031, 0.8068], ["O", 0.5888, 0.2218, 0.7834], ["O", 0.2695, 0.506, 0.7444], ["Sc", 0.299, 0.7367, 0.5537], ["Sc", 0.1266, 0.401, 0.5373], ["O", 0.969, 0.9289, 0.4764], ["O", 0.0735, 0.1053, 0.6125], ["O", 0.622, 0.1155, 0.4584], ["Sc", 0.9776, 0.2466, 0.7391], ["O", 0.9882, 0.4371, 0.488], ["O", 0.7223, 0.5308, 0.9551], ["O", 0.1235, 0.6128, 0.4542], ["O", 0.7172, 0.9025, 0.7043], ["O", 0.8758, 0.3778, 0.9869], ["Sc", 0.77, 0.3227, 0.6856], ["Sc", 0.1354, 0.7606, 0.6555], ["O", 0.7347, 0.0302, 0.8146], ["O", 0.8859, 0.5529, 0.5625], ["O", 0.3252, 0.2017, 0.6669], ["O", 0.75, 0.4476, 0.6395], ["Al", 0.993, 0.7914, 0.814], ["O", 0.3019, 0.8702, 0.7399], ["O", 0.9542, 0.7937, 0.9459], ["Al", 0.6284, 0.5441, 0.8354], ["O", 0.4538, 0.2608, 0.9514], ["O", 0.1456, 0.8297, 0.5841], ["O", 0.8623, 0.8011, 0.5757], ["O", 0.3077, 0.4882, 0.956], ["O", 0.3836, 0.8966, 0.9883], ["O", 0.8313, 0.0104, 0.9562], ["O", 0.9351, 0.2758, 0.6572], ["Al", 0.9456, 0.1739, 0.9074], ["O", 0.7672, 0.4496, 0.8296], ["O", 0.7828, 0.1469, 0.7224], ["Sc", 0.4201, 0.1526, 0.8213], ["Sc", 0.1665, 0.9955, 0.8701], ["Sc", 0.6421, 0.7655, 0.7421], ["Al", 0.4466, 0.0055, 0.5935], ["Sc", 0.9413, 0.4621, 0.6223], ["O", 0.8633, 0.2473, 0.7926], ["O", 0.3516, 0.9904, 0.8457], ["O", 0.3558, 0.68, 0.7932], ["O", 0.6359, 0.6105, 0.443], ["O", 0.4877, 0.9935, 0.6496], ["O", 0.5633, 0.6917, 0.5243], ["O", 0.4353, 0.8652, 0.566], ["O", 0.7599, 0.2757, 0.4864], ["Sc", 0.3274, 0.6755, 0.7255], ["Sc", 0.7087, 0.8256, 0.8377], ["O", 0.9708, 0.8428, 0.6806], ["O", 0.9674, 0.6525, 0.7832], ["O", 0.1374, 0.1148, 0.8203], ["O", 0.1236, 0.6379, 0.9795], ["O", 0.2851, 0.6532, 0.6554], ["Sc", 0.2988, 0.5066, 0.6156], ["Sc", 0.3564, 0.2288, 0.5503], ["O", 0.4768, 0.4382, 0.6433], ["O", 0.0451, 0.0815, 0.7263], ["O", 0.6763, 0.4338, 0.7269], ["O", 0.5259, 0.1284, 0.5677], ["Al", 0.6965, 0.0775, 0.8684], ["Al", 0.8802, 0.9049, 0.9116], ["Sc", 0.0126, 0.6868, 0.5687], ["O", 0.1385, 0.8638, 0.8236], ["O", 0.1591, 0.5704, 0.5622], ["Al", 0.9635, 0.7365, 0.7301], ["O", 0.6815, 0.6878, 0.6239], ["O", 0.3167, 0.1026, 0.7515], ["O", 0.5212, 0.4774, 0.7977], ["O", 0.5436, 0.128, 0.8705], ["Al", 0.2954, 0.2641, 0.7425], ["O", 0.6082, 0.2352, 0.6594], ["O", 0.2461, 0.28, 0.4967], ["Al", 0.5613, 0.3678, 0.7603], ["Sc", 0.8343, 0.3928, 0.5312], ["Sc", 0.6189, 0.5693, 0.6682], ["O", 0.6415, 0.6794, 0.8685], ["Al", 0.4584, 0.2953, 0.671], ["O", 0.6661, 0.9389, 0.5269], ["Al", 0.8499, 0.3168, 0.8448], ["Sc", 0.8229, 0.5388, 0.7677], ["O", 0.31, 0.3033, 0.7981], ["O", 0.121, 0.1154, 0.4542], ["Sc", 0.3844, 0.8526, 0.8014], ["O", 0.2494, 0.4537, 0.861], ["O", 0.1495, 0.2998, 0.7204], ["O", 0.4713, 0.3652, 0.5548], ["O", 0.965, 0.8778, 0.7632]]}, "structure_after_r2scan": {"lattice_angstrom": [[10.88, 0.0, 0.0], [0.0, 10.88, 0.0], [0.0, 0.0, 30.92]], "sites_fractional": [["Si", 0.0269, 0.0092, 0.4384], ["Si", 0.22, 0.2282, 0.4462], ["Si", 0.0219, 0.5084, 0.4422], ["Si", 0.2292, 0.7189, 0.4462], ["Si", 0.5205, 0.0111, 0.4378], ["Si", 0.721, 0.2276, 0.4385], ["Si", 0.5164, 0.5208, 0.4367], ["Si", 0.7393, 0.7157, 0.4412], ["Si", 0.1279, 0.3706, 0.3979], ["Si", 0.3734, 0.1272, 0.4004], ["Si", 0.1345, 0.8675, 0.3977], ["Si", 0.372, 0.6282, 0.3969], ["Si", 0.6183, 0.3707, 0.3953], ["Si", 0.8757, 0.1216, 0.3988], ["Si", 0.6345, 0.8701, 0.3975], ["Si", 0.8815, 0.6173, 0.3973], ["Si", 0.9978, 0.2496, 0.3532], ["Si", 0.253, 0.9988, 0.3533], ["Si", 0.002, 0.7494, 0.353], ["Si", 0.251, 0.4986, 0.3527], ["Si", 0.4942, 0.247, 0.352], ["Si", 0.7528, 0.9991, 0.3524], ["Si", 0.4996, 0.7521, 0.3527], ["Si", 0.7507, 0.4966, 0.3526], ["Si", 0.125, 0.125, 0.3079], ["Si", 0.375, 0.375, 0.3079], ["Si", 0.125, 0.625, 0.3079], ["Si", 0.375, 0.875, 0.3079], ["Si", 0.625, 0.125, 0.3079], ["Si", 0.875, 0.375, 0.3079], ["Si", 0.625, 0.625, 0.3079], ["Si", 0.875, 0.875, 0.3079], ["Si", 0.0, 0.0, 0.2639], ["Si", 0.25, 0.25, 0.2639], ["Si", 0.0, 0.5, 0.2639], ["Si", 0.25, 0.75, 0.2639], ["Si", 0.5, 0.0, 0.2639], ["Si", 0.75, 0.25, 0.2639], ["Si", 0.5, 0.5, 0.2639], ["Si", 0.75, 0.75, 0.2639], ["Si", 0.125, 0.375, 0.2199], ["Si", 0.375, 0.125, 0.2199], ["Si", 0.125, 0.875, 0.2199], ["Si", 0.375, 0.625, 0.2199], ["Si", 0.625, 0.375, 0.2199], ["Si", 0.875, 0.125, 0.2199], ["Si", 0.625, 0.875, 0.2199], ["Si", 0.875, 0.625, 0.2199], ["Si", 0.0, 0.25, 0.1759], ["Si", 0.25, 0.0, 0.1759], ["Si", 0.0, 0.75, 0.1759], ["Si", 0.25, 0.5, 0.1759], ["Si", 0.5, 0.25, 0.1759], ["Si", 0.75, 0.0, 0.1759], ["Si", 0.5, 0.75, 0.1759], ["Si", 0.75, 0.5, 0.1759], ["Si", 0.125, 0.125, 0.1319], ["Si", 0.375, 0.375, 0.1319], ["Si", 0.125, 0.625, 0.1319], ["Si", 0.375, 0.875, 0.1319], ["Si", 0.625, 0.125, 0.1319], ["Si", 0.875, 0.375, 0.1319], ["Si", 0.625, 0.625, 0.1319], ["Si", 0.875, 0.875, 0.1319], ["Si", 0.9986, 0.0013, 0.0864], ["Si", 0.2489, 0.2528, 0.0861], ["Si", 0.0035, 0.4983, 0.0882], ["Si", 0.2426, 0.7582, 0.0878], ["Si", 0.5021, 0.9988, 0.0861], ["Si", 0.7448, 0.2556, 0.0897], ["Si", 0.4957, 0.5036, 0.087], ["Si", 0.7512, 0.7512, 0.0867], ["Si", 0.1275, 0.3799, 0.0408], ["Si", 0.3726, 0.1257, 0.0417], ["Si", 0.1187, 0.8787, 0.0382], ["Si", 0.3679, 0.6339, 0.0456], ["Si", 0.6274, 0.3829, 0.0433], ["Si", 0.8717, 0.1353, 0.0471], ["Si", 0.6351, 0.8792, 0.0399], ["Si", 0.8819, 0.626, 0.0451], ["Si", 0.9782, 0.2696, 0.001], ["Si", 0.2687, 0.9816, 0.9935], ["Si", 0.0116, 0.7296, 0.9958], ["Si", 0.2286, 0.5339, 0.999], ["Si", 0.5245, 0.2332, 0.0027], ["Si", 0.74, 0.037, 0.9983], ["Si", 0.4768, 0.7752, 0.0034], ["Si", 0.7814, 0.4829, 0.0019], ["Sc", 0.3376, 0.9973, 0.6925], ["Sc", 0.1394, 0.2513, 0.6434], ["O", 0.9273, 0.4034, 0.7266], ["O", 0.2278, 0.3265, 0.5867], ["Sc", 0.611, 0.6158, 0.9229], ["Sc", 0.891, 0.151, 0.5994], ["O", 0.8988, 0.7634, 0.8615], ["O", 0.5204, 0.64, 0.7014], ["O", 0.9859, 0.6619, 0.6289], ["Sc", 0.6614, 0.0382, 0.6714], ["O", 0.6993, 0.6177, 0.7908], ["O", 0.4547, 0.4891, 0.4825], ["O", 0.8567, 0.0825, 0.5407], ["O", 0.5894, 0.8317, 0.7814], ["O", 0.6175, 0.1221, 0.983], ["O", 0.7929, 0.0083, 0.6304], ["Sc", 0.0997, 0.4702, 0.715], ["Sc", 0.6821, 0.1304, 0.5285], ["Sc", 0.5956, 0.3351, 0.5954], ["O", 0.8187, 0.6304, 0.7162], ["O", 0.9739, 0.3448, 0.5742], ["O", 0.4133, 0.5958, 0.5796], ["O", 0.7467, 0.263, 0.5736], ["Sc", 0.385, 0.4002, 0.9108], ["Al", 0.7268, 0.1407, 0.782], ["O", 0.2978, 0.0674, 0.5824], ["Al", 0.1733, 0.984, 0.6031], ["Sc", 0.1733, 0.2829, 0.8546], ["O", 0.5379, 0.4751, 0.8886], ["O", 0.6581, 0.4922, 0.5523], ["O", 0.2555, 0.0162, 0.94], ["O", 0.2787, 0.7529, 0.4946], ["O", 0.1058, 0.4384, 0.65], ["Sc", 0.1698, 0.9975, 0.783], ["Sc", 0.7265, 0.6739, 0.5529], ["O", 0.5073, 0.7133, 0.9578], ["O", 0.9904, 0.9879, 0.8976], ["O", 0.7949, 0.1725, 0.884], ["O", 0.2039, 0.9346, 0.6568], ["O", 0.0142, 0.1992, 0.9566], ["O", 0.3359, 0.2139, 0.884], ["Sc", 0.8744, 0.9472, 0.7307], ["Sc", 0.8474, 0.9113, 0.5189], ["Sc", 0.8238, 0.8153, 0.6398], ["Sc", 0.4253, 0.1087, 0.9274], ["O", 0.4394, 0.3065, 0.7281], ["O", 0.1068, 0.6622, 0.7151], ["O", 0.7316, 0.9009, 0.8899], ["O", 0.4599, 0.9423, 0.4788], ["Al", 0.5295, 0.8567, 0.5198], ["O", 0.7903, 0.7415, 0.4906], ["O", 0.0002, 0.2944, 0.8689], ["Al", 0.5026, 0.5298, 0.5344], ["Sc", 0.3294, 0.4861, 0.8051], ["O", 0.5759, 0.1973, 0.7913], ["O", 0.2676, 0.4777, 0.7407], ["Sc", 0.3081, 0.7371, 0.5562], ["Sc", 0.1179, 0.401, 0.5364], ["O", 0.9829, 0.9284, 0.479], ["O", 0.0666, 0.1019, 0.6103], ["O", 0.6223, 0.1174, 0.4583], ["Sc", 0.9617, 0.2189, 0.7343], ["O", 0.9829, 0.4406, 0.4888], ["O", 0.7381, 0.5488, 0.9584], ["O", 0.1209, 0.6152, 0.4576], ["O", 0.717, 0.8746, 0.6972], ["O", 0.8742, 0.372, 0.9876], ["Sc", 0.7585, 0.329, 0.686], ["Sc", 0.1263, 0.7595, 0.6593], ["O", 0.7345, 0.0123, 0.8151], ["O", 0.8847, 0.5601, 0.5622], ["O", 0.3154, 0.2023, 0.666], ["O", 0.7307, 0.4543, 0.6404], ["Al", 0.9939, 0.7491, 0.8175], ["O", 0.3326, 0.8474, 0.7323], ["O", 0.9433, 0.7817, 0.9534], ["Al", 0.6264, 0.5254, 0.8378], ["O", 0.4618, 0.271, 0.9556], ["O", 0.1519, 0.828, 0.584], ["O", 0.8722, 0.8084, 0.5719], ["O", 0.3012, 0.4812, 0.9578], ["O", 0.3862, 0.8891, 0.9889], ["O", 0.8235, 0.0215, 0.9547], ["O", 0.9168, 0.2499, 0.6614], ["Al", 0.9189, 0.1238, 0.9201], ["O", 0.7641, 0.4267, 0.8364], ["O", 0.769, 0.1176, 0.7255], ["Sc", 0.4164, 0.1381, 0.8278], ["Sc", 0.1607, 0.9673, 0.8767], ["Sc", 0.6598, 0.716, 0.7361], ["Al", 0.4476, 0.0136, 0.5945], ["Sc", 0.929, 0.4783, 0.6218], ["O", 0.8566, 0.2361, 0.7934], ["O", 0.3446, 0.9691, 0.8273], ["O", 0.3568, 0.6607, 0.7877], ["O", 0.6364, 0.6082, 0.4464], ["O", 0.4862, 0.9966, 0.6503], ["O", 0.5561, 0.6975, 0.5248], ["O", 0.436, 0.8736, 0.5668], ["O", 0.7539, 0.281, 0.487], ["Sc", 0.332, 0.652, 0.7208], ["Sc", 0.7258, 0.802, 0.8308], ["O", 0.9593, 0.832, 0.6896], ["O", 0.9842, 0.6099, 0.7854], ["O", 0.1469, 0.1011, 0.8346], ["O", 0.1213, 0.6315, 0.9824], ["O", 0.2766, 0.6476, 0.6547], ["Sc", 0.2863, 0.4999, 0.6141], ["Sc", 0.3477, 0.2306, 0.5494], ["O", 0.4592, 0.4227, 0.6418], ["O", 0.0232, 0.0471, 0.746], ["O", 0.6858, 0.3882, 0.7404], ["O", 0.5238, 0.1415, 0.5698], ["Al", 0.6953, 0.0475, 0.8701], ["Al", 0.8828, 0.8626, 0.9095], ["Sc", 0.0186, 0.6934, 0.5667], ["O", 0.1212, 0.8497, 0.8239], ["O", 0.1663, 0.5674, 0.5627], ["Al", 0.9545, 0.7025, 0.7335], ["O", 0.685, 0.7074, 0.6178], ["O", 0.3012, 0.0931, 0.7478], ["O", 0.5107, 0.4509, 0.8042], ["O", 0.5379, 0.0825, 0.8772], ["Al", 0.2848, 0.2569, 0.7421], ["O", 0.6046, 0.2307, 0.6602], ["O", 0.2402, 0.2833, 0.4969], ["Al", 0.5535, 0.342, 0.7664], ["Sc", 0.8267, 0.3963, 0.5321], ["Sc", 0.5783, 0.5815, 0.6449], ["O", 0.6312, 0.6766, 0.8632], ["Al", 0.4528, 0.2859, 0.6727], ["O", 0.6638, 0.9423, 0.5283], ["Al", 0.8525, 0.2935, 0.8486], ["Sc", 0.8248, 0.4945, 0.7738], ["O", 0.2926, 0.2873, 0.799], ["O", 0.1207, 0.1182, 0.4553], ["Sc", 0.4139, 0.8297, 0.792], ["O", 0.2609, 0.4462, 0.8629], ["O", 0.1353, 0.2761, 0.7187], ["O", 0.4599, 0.3698, 0.5544], ["O", 0.8972, 0.8175, 0.7743]]}, "definitions": "The barrier for holes is the channel's valence edge less the insulator's, and that for electrons is the insulator's conduction edge less the channel's. By our own rule, the glass's valence edge passes over one filled level for every 20 anions, which in oxides usually puts it 0.2 to 0.7 eV under the highest, and with nitrogen can put it further. Its conduction edge passes over up to as many empty levels that are spread over fewer than ten atoms.", "run_times": ["r²SCAN and HSE06 on the channel's crystal in our DFT code (8 atoms): 26 s on 16 vCPUs (Intel Xeon).", "melt, quench and vibrations of the glass with PET-MAD, 6 runs (110 atoms): 3,512 to 3,776 s each on 4 vCPUs (AMD EPYC).", "r²SCAN relaxation of the glass in our DFT code, 6 runs (110 atoms): 151 to 468 s each on 16 vCPUs (AMD EPYC).", "levels of the glass in our DFT code, once with HSE06 and twice with dielectric-dependent PBE0, 6 runs (110 atoms): 297 to 659 s each on 16 vCPUs (AMD EPYC, Intel Xeon).", "melt and quench of the insulator on the channel with PET-MAD, 10 runs (229 atoms): 664 to 1,598 s each on 16 vCPUs (AMD EPYC, Intel Xeon).", "r²SCAN relaxation of the stack in our DFT code, 10 runs (229 atoms): 107 to 351 s each on 16 vCPUs (AMD EPYC, Intel Xeon)."]}